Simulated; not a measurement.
{"formula": "Pd2Cu2Sb", "space_group": "R-3m", "property": "Bader charges", "method": {"name": "r²SCAN, with Bader's analysis of the density", "program": "our DFT code", "known_error": "In our tests on over 100 crystals, our DFT code's and VASP's mean charges of an element differed by 0.01 e in the median, and by about 0.3 e at most, in perchlorates, where our DFT code's match a calculation with all the electrons."}, "notes": ["A Bader charge is not an oxidation state: in a salt it's usually smaller, and in an alloy it also counts how the atoms share the space.", "Our own script averages the atoms' charges, and gives any maximum of the density on a bond between two like atoms of a non-metal or metalloid to those atoms.", "Electrons between the atoms, as in an electride, count as an atom's unless the density has a maximum there.", "The values leave out spin–orbit coupling."], "structure": {"cell": {"a": 4.327, "c": 13.865}, "sites": [["Pd", "6c", 0, 0, 0.3999], ["Cu", "6c", 0, 0, 0.19], ["Sb", "3a", 0, 0, 0]], "relaxed_in": "r²SCAN", "starting_structure": "a calculated one from the Alexandria database"}, "values": {"mean_charges_e": {"Pd": -0.39, "Cu": 0.14, "Sb": 0.49}, "mean_basin_volumes_Å3": {"Pd": 16.6, "Cu": 12.2, "Sb": 17.3}}, "ground_state": {"method": "r²SCAN", "program": "our DFT code", "energy_above_hull_meV_per_atom": 88, "magnetic_order": "none"}, "run_times": {"this_property": ["Our DFT code, r²SCAN single point with Bader charges (5 atoms, 1,600 k-points): 19 s on 4 vCPUs (AMD EPYC)."]}}